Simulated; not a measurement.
{"formula": "BaNi2Ge", "space_group": "Pmmn", "property": "Bader charges", "method": {"name": "r²SCAN, with Bader's analysis of the density", "program": "our DFT code", "known_error": "In our tests on over 100 crystals, our DFT code's and VASP's mean charges of an element differed by 0.01 e in the median, and by about 0.3 e at most, in perchlorates, where our DFT code's match a calculation with all the electrons."}, "notes": ["A Bader charge is not an oxidation state: in a salt it's usually smaller, and in an alloy it also counts how the atoms share the space.", "Our own script averages the atoms' charges, and gives any maximum of the density on a bond between two like atoms of a non-metal or metalloid to those atoms.", "Electrons between the atoms, as in an electride, count as an atom's unless the density has a maximum there."], "values": {"mean_charges_e": {"Ba": 1.17, "Ni": -0.37, "Ge": -0.43}, "mean_basin_volumes_Å3": {"Ba": 28.3, "Ni": 16.2, "Ge": 21.2}}, "structure": {"origin_choice": 2, "cell": {"a": 4.125, "b": 6.624, "c": 5.993}, "sites": [["Ba", "2a", 0.25, 0.25, 0.1218], ["Ni", "4e", 0.25, 0.0649, 0.5927], ["Ge", "2b", 0.25, 0.75, 0.3938]], "relaxed_in": "r²SCAN", "starting_structure": "a calculated one from the Open Quantum Materials Database"}, "ground_state": {"method": "r²SCAN", "program": "our DFT code", "energy_above_hull_meV_per_atom": 19, "magnetic_order": "none"}, "run_times": {"this_property": ["Our DFT code, r²SCAN single point with Bader charges (8 atoms, 540 k-points): 19 s on 4 vCPUs (AMD EPYC)."]}}